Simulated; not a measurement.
{"formula": "YAgTe2", "space_group": "P-42_1m", "property": "shifts of the vibrations at Γ with pressure", "method": {"name": "harmonic modes at Γ, from force constants by displacements in r²SCAN+rVV10, in cells with 2% less and more volume, with the shape and atoms relaxed", "program": "The DFT code, with our own scripts for the modes and their slopes", "known_error": "In our tests on 14 insulators without moments, half of 62 measured slopes, all under 10 cm⁻¹ per GPa, were met within 0.4, and nine in ten within 1.1."}, "notes": ["A Grüneisen parameter is −d ln ν/d ln V, and a slope is that times the frequency over the bulk modulus, both at zero pressure and 0 K.", "Under 50 cm⁻¹ neither a Grüneisen parameter nor a slope counts as a value, since a small error in the forces can change them much.", "In our tests, two codes' Grüneisen parameters differed by up to 0.15 for lines above 170 cm⁻¹, and mostly by up to 0.4 for those from 90 to 150, and none under 90 was compared. For a line near 90 cm⁻¹ that pressure softens fast, they were −5.9 and −4.4.", "Polar modes are taken at their transverse frequencies.", "The values leave out spin–orbit coupling.", "The remaining notes are on the crystal's structure and ground state.", "r²SCAN+rVV10 puts Cu's and Ag's filled d levels too high, so such a compound's gap is typically 0.6 to 1.1 eV too narrow, and can close."], "caution": "The crystal's structure or ground state is in some doubt; see the notes after the results.", "structure": {"cell": {"a": 7.114, "c": 4.633}, "sites": [["Ag", "2a", 0, 0, 0], ["Y", "2c", 0, 0.5, 0.2001], ["Te", "4e", 0.2026, 0.7026, 0.7129]], "relaxed_in": "r²SCAN+rVV10", "starting_structure": "a calculated one from the Materials Project"}, "values": {"highest_mode_slope_cm-1_per_GPa": 7.3, "highest_mode_gruneisen_parameter": 2.1, "least_gruneisen_parameter_of_modes_from_50_cm-1": 1.0, "modes": [{"frequency_cm-1": 40, "symmetry": "B1", "allowed_in": "Raman", "gruneisen_parameter": null, "slope_cm-1_per_GPa": null, "kinetic_energy_and_motion": "Ag 68%, Te 32%"}, {"frequency_cm-1": 42, "symmetry": "E", "allowed_in": "Raman and infrared", "gruneisen_parameter": null, "slope_cm-1_per_GPa": null, "kinetic_energy_and_motion": "Ag 41%, Te 35%, Y 24%"}, {"frequency_cm-1": 63, "symmetry": "A1", "allowed_in": "Raman", "gruneisen_parameter": 1.3, "slope_cm-1_per_GPa": 1.7, "kinetic_energy_and_motion": "Te 57%, Y 43%"}, {"frequency_cm-1": 68, "symmetry": "E", "allowed_in": "Raman and infrared", "gruneisen_parameter": 1.7, "slope_cm-1_per_GPa": 2.4, "kinetic_energy_and_motion": "Ag 78%, Te 20%"}, {"frequency_cm-1": 77, "symmetry": "B2", "allowed_in": "Raman and infrared", "gruneisen_parameter": 1.9, "slope_cm-1_per_GPa": 3.1, "kinetic_energy_and_motion": "Ag 75%; stretches Ag–Te"}, {"frequency_cm-1": 80, "symmetry": "B1", "allowed_in": "Raman", "gruneisen_parameter": 2.3, "slope_cm-1_per_GPa": 3.9, "kinetic_energy_and_motion": "Te 68%, Ag 32%; stretches Ag–Te"}, {"frequency_cm-1": 110, "symmetry": "A2", "allowed_in": "neither Raman nor infrared", "gruneisen_parameter": 1.0, "slope_cm-1_per_GPa": 2.4, "kinetic_energy_and_motion": "Te 100%; stretches Ag–Te"}, {"frequency_cm-1": 110, "symmetry": "E", "allowed_in": "Raman and infrared", "gruneisen_parameter": 1.4, "slope_cm-1_per_GPa": 3.3, "kinetic_energy_and_motion": "Te 69%, Ag 24%; stretches Ag–Te"}, {"frequency_cm-1": 113, "symmetry": "E", "allowed_in": "Raman and infrared", "gruneisen_parameter": 1.2, "slope_cm-1_per_GPa": 2.9, "kinetic_energy_and_motion": "Te 64%, Ag 28%; stretches Ag–Te"}, {"frequency_cm-1": 131, "symmetry": "A1", "allowed_in": "Raman", "gruneisen_parameter": 1.5, "slope_cm-1_per_GPa": 4.1, "kinetic_energy_and_motion": "Te 100%; stretches Y–Te"}, {"frequency_cm-1": 139, "symmetry": "B2", "allowed_in": "Raman and infrared", "gruneisen_parameter": 1.6, "slope_cm-1_per_GPa": 4.7, "kinetic_energy_and_motion": "Y 56%, Te 44%; stretches Y–Te"}, {"frequency_cm-1": 149, "symmetry": "A1", "allowed_in": "Raman", "gruneisen_parameter": 2.0, "slope_cm-1_per_GPa": 6.4, "kinetic_energy_and_motion": "Y 57%, Te 43%; stretches Y–Te"}, {"frequency_cm-1": 154, "symmetry": "B2", "allowed_in": "Raman and infrared", "gruneisen_parameter": 1.6, "slope_cm-1_per_GPa": 5.3, "kinetic_energy_and_motion": "Te 85%; stretches Y–Te"}, {"frequency_cm-1": 155, "symmetry": "E", "allowed_in": "Raman and infrared", "gruneisen_parameter": 1.3, "slope_cm-1_per_GPa": 4.4, "kinetic_energy_and_motion": "Y 75%, Te 21%; stretches Y–Te"}, {"frequency_cm-1": 165, "symmetry": "E", "allowed_in": "Raman and infrared", "gruneisen_parameter": 2.1, "slope_cm-1_per_GPa": 7.3, "kinetic_energy_and_motion": "Y 65%, Te 34%; stretches Y–Te"}], "bulk_modulus_GPa": 47, "percent_change_of_axes_for_1_percent_of_volume": {"a": 0.33, "c": 0.34}}, "ground_state": {"method": "r²SCAN+rVV10", "program": "dft", "energy_above_hull_meV_per_atom": 2, "magnetic_order": "none"}, "notes_on_the_results": {"notes": ["A separate calculation of its harmonic spectrum, by frozen waves, found no imaginary mode at its own wavevectors.", "The remaining notes are on the crystal's structure and ground state.", "Only estimates put some other structures of this formula higher, so one may still be lower. They rest on stored DFT results in the DFT code's r²SCAN, shifted by a fit to the scale of the DFT code's r²SCAN+rVV10. Only the shift depends on structures that a learned potential relaxed."]}, "run_times": {"this_property": ["r²SCAN+rVV10 relaxation in a fixed cell, 5 runs (8 atoms, 160 k-points): from 6 s (1 step) to 14 s (4 steps) on 16 vCPUs (AMD EPYC), summing to 53 s.", "r²SCAN+rVV10 finite-difference Γ-point phonons with their ground state, 4 runs (8 atoms): from 37 s (90 k-points) to 4.3 min (350 k-points) on 16 vCPUs (Intel Xeon), summing to 11 min.", "Together these used 3.1 vCPU-hours."]}}